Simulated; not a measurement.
{"formula": "Ag2RhGa", "space_group": "P4/mmm", "property": "electric field gradients and quadrupole couplings", "method": {"name": "r²SCAN", "program": "our DFT code", "known_error": "In our tests on 74 crystals, 83 quadrupole couplings of various elements lay typically 10% from the measured ones, and within 25% four times in five, though small ones can be far off."}, "notes": ["The gradients are for atoms at rest. Vzz is the tensor's principal value of largest size. A coupling is the size of eQVzz/h, for the isotope's tabulated quadrupole moment Q (Stone, IAEA, INDC(NDS)-0833, 2021)."], "caution": "Some of these results are doubtful; see the notes after them.", "structure": {"cell": {"a": 3.797, "c": 4.308}, "sites": [["Ag", "2e", 0, 0.5, 0.5], ["Rh", "1a", 0, 0, 0], ["Ga", "1c", 0.5, 0.5, 0]], "relaxed_in": "r²SCAN", "starting_structure": "a guess, made by putting other elements into a known structure and scaling its cell"}, "values": {"sites": {"Ag": {"Vzz_1e21_V_per_m2": 8.06, "asymmetry": 0.65}, "Rh": {"Vzz_1e21_V_per_m2": -7.33, "asymmetry": 0.0}, "Ga": {"Vzz_1e21_V_per_m2": 6.08, "asymmetry": 0.0, "Vzz_axis": "along c", "isotope": "69Ga", "quadrupole_coupling_size_MHz": 25.1, "highest_NQR_line_MHz": 12.6}}}, "ground_state": {"method": "r²SCAN", "program": "our DFT code", "energy_above_hull_meV_per_atom": 231, "magnetic_order": "none"}, "repeats": [{"of": "a calculation of field gradients", "report": ["Electric field gradients at Ga, by VASP in r²SCAN, for the crystal at rest. Vzz is the tensor's principal value of largest size, in 10²¹ V/m², and η its asymmetry. C_Q is the size of eQVzz/h, for ⁶⁹Ga, which has spin 3/2 and Q = +171 mb. Every atom is held where it was in our DFT code's calculation of the field gradients.", "Ga: Vzz = +5.42 along c and η = 0, so ⁶⁹Ga has C_Q = 22.4 MHz and its NQR line at 11.2 MHz.", "Vzz at other sites: Ag +7.79, Rh −6.65.", "In our tests in r²SCAN, gradients of over 10²¹ V/m² differed between the two codes by 2.5% in the median, and by 14% or more at one site in ten.", "The number of sites follows from the structure, which the repeat holds, so it isn't checked."]}], "notes_on_the_results": {"notes": ["By Löwdin's projections, Ga's p orbital along the axis of Vzz holds 0.77 electrons, and the two across it 0.78 each on average. These counts move charge from anions to cations, so they compare only between sites with like neighbours, and to about 0.03 electron. In our tests an imbalance of under 0.2 electron followed the gradient poorly.", "At Ag and Rh, a coarser mesh of k-points may change the gradient by up to a quarter, or by 0.04 × 10²¹ V/m² where it is small."]}, "run_times": {"this_property": ["Our DFT code, r²SCAN single point with electric field gradients (4 atoms, 15,876 k-points): 21 s on 16 vCPUs (AMD EPYC).", "Our DFT code, r²SCAN single point with electric field gradients (4 atoms, 6,300 k-points): 28 s on 4 vCPUs (AMD EPYC).", "Our DFT code, r²SCAN single point (4 atoms, 3,380 k-points): 21 s on 4 vCPUs (AMD EPYC).", "Together these used 8.9 vCPU-minutes."]}}